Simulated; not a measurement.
{"formula": "ZnGeAs2", "space_group": "I-42d", "property": "relaxed structure and ground state", "method": {"name": "RPBE", "program": "dft", "in_general": "The crystal is relaxed with density functional theory in a plane-wave PAW code, using RPBE, a GGA functional, with spin. DFT starts from a learned potential's guess (PET-MAD or PET-OMat) where that lies near the starting structure, and from the starting structure too where the guess goes far. A few collinear magnetic orders are tried wherever a moment survives, and the relaxation keeps the starting symmetry unless such an order lowers it. All this is at 0 K, for perfectly ordered crystals, without zero-point energy, spin–orbit coupling, a Hubbard U or long-range dispersion forces."}, "values": {"volume_Å3_per_atom": 24.24, "density_g_per_cm3": 4.93, "formation_energy_eV_per_atom": -0.145, "band_gap_eV": 0.0, "magnetic_order": "none"}, "structure": {"cell": {"a": 5.815, "c": 11.47}, "sites": [["Zn", "4a", 0, 0, 0], ["Ge", "4b", 0, 0, 0.5], ["As", "8d", 0.2514, 0.25, 0.125]], "relaxed_in": "RPBE", "starting_structure": "a measured one from the Crystallography Open Database", "before_relaxation": {"space_group": "I-42d", "cell": {"a": 5.67, "c": 11.15}, "sites": [["Zn", "4a", 0, 0, 0], ["Ge", "4b", 0, 0, 0.5], ["As", "8d", 0.264, 0.25, 0.125]]}}, "measured": ["Measured at an unlisted temperature: a = 5.670 Å and c = 11.150 Å (Pfister, Acta Crystallographica 11, 221, 1958; COD 2310650). The relaxed volume is 8.2% larger. In the measured cell, the relaxed fractional coordinates put every atom within 0.08 Å of its measured place."], "notes_on_the_results": {"notes": ["Relaxed ZnGeAs₂: space group I-42d, 8 atoms in the primitive cell, 24.24 Å³ per atom, 4.93 g/cm³", "Neighbours: Zn has 4 As at 2.51 Å [ZnAs₄ tetrahedron]. Ge has 4 As at 2.50 Å [GeAs₄ tetrahedron]. As has 2 Ge at 2.50 Å and 2 Zn at 2.51 Å.", "Formation energy: −0.145 eV per atom, from hcp Zn (space group P6_3/mmc), Ge (space group Fd-3m) and grey As (space group R-3m).", "Magnetism: no moments survive from a start with parallel spins.", "Band gap (RPBE): none, or under 0.05 eV, as the valence and conduction bands touch or nearly do. They are at most 0.01 eV apart, and the search goes no further. The density of states at the Fermi level, averaged over about 0.1 eV, is under 0.02 per eV per atom."]}, "run_times": {"this_calculation": ["RPBE single point, 4 runs (8 atoms): from 12 s (200 k-points, light settings) to 32 s (75 k-points, spin-polarised) on 4 vCPUs (Intel Xeon), summing to 89 s.", "RPBE relaxation, 2 runs (8 atoms): 36 s (200 k-points, 2 steps) and 53 s (5×5×5 k-mesh, 5 steps) on 4 vCPUs (Intel Xeon).", "RPBE single point with band energies, 4 runs (8 atoms, 245 k-points): from 26 s (bands at 14 k-points) to 56 s (bands at 105 k-points) on 4 vCPUs (Intel Xeon), summing to 2.3 min.", "RPBE single point with band energies (8 atoms, 245 k-points, bands at 337 k-points): 48 s on 16 vCPUs (Intel Xeon).", "Together these used 34 vCPU-minutes."]}}